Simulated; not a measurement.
{"formula": "Y5Al", "space_group": "P4/mmm", "property": "relaxed structure and formation energy", "method": {"name": "r²SCAN", "program": "dft", "known_error": "On alloys and other crystals with few anions or none in our tests, it missed measured formation enthalpies by 0.05 eV per atom and volumes by 1.5% on average. Its competing phases and elements may have used any of our builds. Put on one zero, their energies agreed within 0.13 meV per atom in nine of ten, but about one magnetic run in fifty ended in another state."}, "notes": ["A learned potential took the relaxation's first steps, and DFT finished it. No distortion of lower symmetry was looked for, except any that an order of spins or orbitals brings, so the crystal may be unstable against one.", "The hull is built from a list of measured and predicted phases of these elements, in the same method. Most of those were relaxed by a learned potential and then loosely by DFT, which in a few left the potential's cell as it was.", "In our tests the cohesive energies of 22 transition metals missed by 0.4 eV per atom on average, and a compound carries its elements' errors in proportion.", "The states at the Fermi level are averaged over about 0.1 eV.", "A label such as Y1 counts that element's sites, in the structure's order.", "The formation energy is relative to hcp Y (ferromagnetic in r²SCAN, unlike the real metal; the moments lower that metal by about 40 meV per Y atom) and fcc Al.", "Our list of phases has no other structure of this formula, so none was compared.", "r²SCAN can give a metal moments that are too large, or that the real one lacks, and can choose the wrong order."], "structure": {"cell": {"a": 3.691, "c": 13.343}, "sites": [["Y", "1a", 0, 0, 0], ["Y", "2g", 0, 0, 0.3657], ["Y", "2h", 0.5, 0.5, 0.1863], ["Al", "1d", 0.5, 0.5, 0.5]], "relaxed_in": "r²SCAN", "before_relaxation": {"source": "a calculated one from the Alexandria database", "space_group": "P4/mmm", "cell": {"a": 3.554, "c": 14.081}, "sites": [["Y", "1a", 0, 0, 0], ["Y", "2g", 0, 0, 0.3659], ["Y", "2h", 0.5, 0.5, 0.1801], ["Al", "1d", 0.5, 0.5, 0.5]]}}, "values": {"formation_energy_eV_per_atom": -0.119, "energy_above_hull_meV_per_atom": 49, "cohesive_energy_eV_per_atom": 4.15, "band_gap_eV": 0.0, "states_at_fermi_level_per_eV_per_atom": 0.76, "unenhanced_sommerfeld_coefficient_mJ_per_K2_per_mol_of_atoms": 1.79, "density_g_per_cm3": 4.31, "volume_Å3_per_atom": 30.3, "magnetic_order": "antiferromagnetic", "kind_of_order_is_decided_in_this_method": true, "net_moment_μB_per_formula_unit": 0.0, "dimensions_of_bonding": 3, "is_polar": false, "nearest_neighbours_Å": {"Y–Al": 3.17, "Y–Y": 3.54}, "neighbours": {"Y1": "12 Y (8 at 3.60 and 4 at 3.69 Å) [cuboctahedron]", "Y2": "4 Al at 3.17 Å and 9 Y (4 at 3.54, 1 at 3.58 and 4 at 3.69 Å)", "Y3": "12 Y (4 at 3.54, 4 at 3.60 and 4 at 3.69 Å)", "Al": "8 Y at 3.17 Å [cube]"}, "shortest_distances_of_other_pairs_Å": {"Al–Al": 3.69}, "lowest_mixture_of_other_formulas": [{"formula": "Y2Al", "space_group": "Pnma", "share_of_atoms": 0.5, "formation_energy_eV_per_atom": -0.336, "structure_is_from": "the Materials Project"}, {"formula": "Y", "share_of_atoms": 0.5}], "energy_above_that_mixture_meV_per_atom": 49}, "run_times": {"relaxation_and_ground_state": ["The learned potential PET-MAD, first guess at the structure, which DFT may not use (6 atoms): 12 s on 4 vCPUs (AMD EPYC).", "r²SCAN single point, 9 runs: from 9 s (6 atoms, 256 k-points, light settings) to 44 s (6 atoms, 484 k-points, spin-polarised) on 4 vCPUs (AMD EPYC), summing to 3.4 min.", "r²SCAN single point, 5 runs (12 atoms, spin-polarised): from 15 s (242 k-points) to 23 s (128 k-points, light settings) on 16 vCPUs (AMD EPYC), summing to 95 s.", "r²SCAN relaxation, 2 runs (6 atoms, spin-polarised): 14 s (200 k-points, 6 steps) and 15 s (196 k-points, 4 steps) on 16 vCPUs (AMD EPYC).", "r²SCAN single point, 3 runs (12 atoms, 128 k-points, spin-polarised, light settings): 34 to 39 s each on 4 vCPUs (AMD EPYC), summing to 1.8 min.", "r²SCAN single point with band energies (12 atoms, 242 k-points, bands at 96 k-points, spin-polarised): 20 s on 16 vCPUs (AMD EPYC).", "Together these used 60 vCPU-minutes."]}}